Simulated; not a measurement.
{"formula": "CuMnAsS4", "space_group": "Imma", "property": "magnetic moments under pressure", "method": {"name": "r²SCAN, from cells of slightly less and more volume with the shape and atoms relaxed, at 0 K", "program": "dft", "known_error": "In our tests of r²SCAN on three strongly magnetic metals, the net moment's fall with pressure was within 12% of the measured one in two of them, but three times too small in YFe₂, and in 29 crystals whose d ln m/d ln V was 1 or more, another meta-GGA found no magnetic order in half, and typically differed by a factor of two in the rest."}, "notes": ["The remaining notes are on the crystal's structure and ground state.", "Without a U, r²SCAN can turn an insulating sulfide or selenide with moments into a metal, as r²SCAN did GaV₄S₈ in our tests, though most such metals had no gap in HSE06 either.", "r²SCAN can give a metal moments that are too large, or that the real one lacks, and can choose the wrong order."], "values": {"log_moment_slope_with_log_volume": 1.23, "hydrostatic_bulk_modulus_GPa": 80.5}, "structure": {"cell": {"a": 7.084, "b": 7.119, "c": 10.049}, "sites": [["Cu", "4e", 0, 0.25, 0.6216], ["Mn", "4a", 0, 0, 0], ["As", "4c", 0.25, 0.25, 0.25], ["S", "8h", 0, -0.0005, 0.7629], ["S", "8i", 0.2336, 0.25, 0.0022]], "relaxed_in": "r²SCAN", "starting_structure": "a calculated one from the Alexandria database"}, "ground_state": {"method": "r²SCAN", "program": "dft", "energy_above_hull_meV_per_atom": 58, "magnetic_order": "ferromagnetic"}, "notes_on_the_results": {"notes": ["With 2% less and more volume (steps of 0.02 in ln V), and the shape and atoms relaxed, in the same magnetic order, the pressure changes by +1.68 and −1.54 GPa, which is a bulk modulus of 80.5 GPa. Each 1% of volume changes a by 0.33%, b by 0.37% and c by 0.30%.", "The integral of the spin density's size, which is 0.64 μB per atom, changes by −2.51% when squeezed and by +2.42% when stretched, so d ln m/d ln V is 1.23. The net moment changes by +0.001 and −0.001 μB per formula unit."]}, "run_times": {"this_property": ["r²SCAN relaxation in a fixed cell, 6 runs (14 atoms, 7×7×7 k-mesh, spin-polarised): from 21 s (1 step) to 48 s (4 steps) on 16 vCPUs (AMD EPYC), summing to 3.6 min."]}}